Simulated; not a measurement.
{"formula": "HfNb3B4", "space_group": "Pmm2", "property": "electric field gradients and quadrupole couplings", "method": {"name": "r²SCAN", "program": "dft", "known_error": "In our tests on 74 crystals, 83 quadrupole couplings of various elements lay typically 10% from the measured ones, and within 25% four times in five, though small ones can be far off."}, "notes": ["The gradients are for atoms at rest. Vzz is the tensor's principal value of largest size. A coupling is the size of eQVzz/h, for the isotope's tabulated quadrupole moment Q (Stone, IAEA, INDC(NDS)-0833, 2021). A site's number counts its element's sites in the structure's order.", "Spin–orbit coupling is left out, which can move the gradients at and beside Hf. In our tests it moved some heavy elements' by next to nothing, and Bi's in Bi₂Se₃ by over half."], "caution": "Some of these results are doubtful; see the notes after them.", "values": {"sites": {"Hf": {"Vzz_1e21_V_per_m2": -4.18, "asymmetry": 0.16, "isotope": "177Hf", "quadrupole_coupling_size_MHz": 341, "highest_NQR_line_MHz": 72.9}, "Nb1": {"Vzz_1e21_V_per_m2": 3.62, "asymmetry": 0.0, "isotope": "93Nb", "quadrupole_coupling_size_MHz": 28.0, "highest_NQR_line_MHz": 4.67}, "Nb2": {"Vzz_1e21_V_per_m2": 3.84, "asymmetry": 0.1, "isotope": "93Nb", "quadrupole_coupling_size_MHz": 29.7, "highest_NQR_line_MHz": 4.95}, "Nb3": {"Vzz_1e21_V_per_m2": -4.38, "asymmetry": 0.08, "isotope": "93Nb", "quadrupole_coupling_size_MHz": 33.9, "highest_NQR_line_MHz": 5.65}, "B1": {"Vzz_1e21_V_per_m2": -0.28, "asymmetry": 0.87, "Vzz_axis": "along b", "isotope": "11B", "quadrupole_coupling_size_MHz": 0.271, "highest_NQR_line_MHz": 0.152}, "B2": {"Vzz_1e21_V_per_m2": 0.24, "asymmetry": 0.56, "Vzz_axis": "along a", "isotope": "11B", "quadrupole_coupling_size_MHz": 0.232, "highest_NQR_line_MHz": 0.122}, "B3": {"Vzz_1e21_V_per_m2": 0.27, "asymmetry": 0.86, "Vzz_axis": "along a", "isotope": "11B", "quadrupole_coupling_size_MHz": 0.263, "highest_NQR_line_MHz": 0.147}, "B4": {"Vzz_1e21_V_per_m2": -0.38, "asymmetry": 0.19, "Vzz_axis": "along b", "isotope": "11B", "quadrupole_coupling_size_MHz": 0.371, "highest_NQR_line_MHz": 0.186}}}, "structure": {"cell": {"a": 3.176, "b": 3.329, "c": 8.894}, "sites": [["Hf", "1a", 0, 0, 0], ["Nb", "1b", 0, 0.5, 0.5015], ["Nb", "1c", 0.5, 0, 0.2952], ["Nb", "1d", 0.5, 0.5, 0.786], ["B", "1a", 0, 0, 0.7017], ["B", "1b", 0, 0.5, 0.2094], ["B", "1c", 0.5, 0, 0.5876], ["B", "1d", 0.5, 0.5, 0.0986]], "relaxed_in": "r²SCAN", "starting_structure": "a guess, made by putting other elements into another crystal's structure, and relaxing or resizing it with learned potentials"}, "ground_state": {"method": "r²SCAN", "program": "dft", "energy_above_hull_meV_per_atom": 5, "magnetic_order": "none"}, "notes_on_the_results": {"notes": ["By Löwdin's projections, B1's p orbital along the axis of Vzz holds 0.92 electrons, and the two across it 0.85 each on average; B3's p orbital along the axis of Vzz holds 0.80 electrons, and the two across it 0.90 each on average; B4's p orbital along the axis of Vzz holds 0.93 electrons, and the two across it 0.86 each on average. These counts move charge from anions to cations, so they compare only between sites with like neighbours, and to about 0.03 electron. In our tests an imbalance of under 0.2 electron followed the gradient poorly.", "At Hf, Nb1, Nb2 and Nb3, a coarser mesh of k-points may change the gradient by up to a quarter, or by 0.04 × 10²¹ V/m² where it is small.", "Where the asymmetry is near 1, Vzz's sign and axis say little."]}, "run_times": {"this_property": ["r²SCAN single point with electric field gradients, 2 runs (8 atoms): 12 s (1,820 k-points) and 24 s (4,104 k-points) on 16 vCPUs (AMD EPYC).", "r²SCAN single point (8 atoms, 880 k-points): 29 s on 4 vCPUs (AMD EPYC).", "Together these used 12 vCPU-minutes."]}}